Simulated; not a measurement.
{"formula": "Bi4GeTe7", "space_group": "P-3m1", "property": "the gap in a hybrid made for molecules, with unscreened exchange at long range", "method": {"name": "a long-range corrected hybrid, starting from the crystal as relaxed in r²SCAN+rVV10", "program": "dft", "settings": {"hybrid": "CAM-B3LYP"}, "run_in": "CAM-B3LYP", "as_run": ["The DFT code calculated the crystal as relaxed in r²SCAN+rVV10, with no atom moved, in CAM-B3LYP, which has 19% exact exchange at short range and 65% at long range, with parameters fitted to molecules."], "in_general": "CAM-B3LYP (Yanai et al., 2004) and LC-ωPBE (Vydrov and Scuseria, 2006) lack a crystal's screening. Spin–orbit coupling and zero-point motion are left out. Allowing for those, in our tests CAM-B3LYP's gaps were 1 to 3 eV too wide in semiconductors and main-group oxides, and LC-ωPBE's 4 to 5, reaching 5 and 7 with partly filled d shells. CAM-B3LYP was within about 1 eV in alkali halides and alkaline-earth fluorides. The DFT code gives the levels and the moments. Our own scripts find the band edges, taking levels between the k-mesh's points from a like hybrid of shorter range.", "caveats": ["Spin–orbit coupling, which is left out, may narrow this gap. In our tests on 266 insulators with bismuth, pooled over methods from PBE and r²SCAN to hybrids and G₀W₀, it took 0.45 eV off the gap in the median, and up to 1.7.", "The real crystal has Ge and Bi partly mixed. This is an ordered model of it."]}, "notes": ["The DFT code calculated the crystal as relaxed in r²SCAN+rVV10, with no atom moved, in CAM-B3LYP, which has 19% exact exchange at short range and 65% at long range, with parameters fitted to molecules."], "values": {"band_gap_by_CAM-B3LYP_in_eV": 2.99}, "structure": {"cell": {"a": 4.359, "c": 24.436}, "sites": [["Bi", "2d", "1/3", "2/3", 0.1523], ["Bi", "2d", "1/3", "2/3", 0.4159], ["Ge", "1a", 0, 0, 0], ["Te", "1b", 0, 0, 0.5], ["Te", "2c", 0, 0, 0.2231], ["Te", "2d", "1/3", "2/3", 0.6549], ["Te", "2d", "1/3", "2/3", 0.9329]], "relaxed_in": "r²SCAN+rVV10", "starting_structure": "a calculated one from the Materials Project"}, "notes_on_the_results": {"notes": ["Band gap (CAM-B3LYP): 2.99 eV, direct, at A. Spin–orbit coupling, which is left out, may narrow this gap. In our tests on 266 insulators with bismuth, pooled over methods from PBE and r²SCAN to hybrids and G₀W₀, it took 0.45 eV off the gap in the median, and up to 1.7. r²SCAN+rVV10's own gap is 0.79 eV, and direct."]}, "run_times": {"this_calculation": ["CAM-B3LYP single point (12 atoms, 36 k-points): 92 s on 16 vCPUs (AMD EPYC).", "The DFT code, double-range-separated hybrid single point with band energies (12 atoms, 36 k-points, bands at 5 k-points): 1.8 min on 16 vCPUs (AMD EPYC).", "Together these used 53 vCPU-minutes."]}}